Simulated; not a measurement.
{"material": "amorphous SiO₂/largely crystalline HfO₂ with an oxide layer of Al, at 3.6×10¹⁴ cations/cm²", "family": "thinner and thicker dipole layers between amorphous silica and largely crystalline hafnia", "design": {"dopant": "Al", "codopant": null, "share": 50, "cations": 4}, "added_cations_1e14_per_cm2": {"Al": 3.63}, "method": "Learned potentials made this structure. NEP89 quenched the two films, and PET-MAD relaxed them, and then, with every mass set to 25 u, melted the middle of the stack at 5000 K, held it at 3200 K for 4.5 ps, cooled it to 1400 K in 9 ps and then to 100 K, and relaxed it. r²SCAN at 500 eV (PAW, Γ point, dipole correction) then relaxed it for up to 12 steps, towards 0.12 eV/Å. Atoms tagged 0 stayed where the potentials put them, and those tagged 2 moved as one body. The undoped stacks' and crystalline oxides' values were calculated beforehand in the DFT code, with the same PAW files. A threshold shift is the vacuum step of a blank, which is the same stack with a layer of HfO₂, less this stack's. The blank's layer has as many cations as this one. What HSE06 adds to the blank is taken from a blank with eight. No cell was tested for whether bonds still join the silica to the hafnia.", "check_against_measurements": "At this dose the method failed its check. With La, Al and Y, mean shifts from the blank were 0.165 V off, where predicting no shift gives 0.166, though the three came out in the measured order. From the stack with no layer, which wasn't the check's zero, they were 0.05 V off. The measured values were interpolated or scaled from other doses, and the other elements and quantities are unchecked at this one. Measured with Al alone, in other stacks: +40 mV for each 10¹⁴/cm² (Suarez-Segovia et al., IEEE Electron Device Letters), and +0.12 V for 0.56 nm of its oxide (Zheng et al., IEEE Transactions on Electron Devices, 2022).", "limits": "There is no silicon channel, gate metal or fixed charge, and the layer was put at the interface by hand. The potentials have no explicit long-range electrostatics. PET-MAD's energies favour large dipoles more than r²SCAN's do, so it probably exaggerates differences between layers. The slab's free faces can set its gap. The melt's height is fixed by an assumed volume for each oxide, which the added thickness mostly repeats.", "note": "This is one small glass. Its step scatters from glass to glass by 0.6 to 1.2 V, depending on the layer, so only the mean of many is a prediction. A state's shares are as the DFT code divides it among the atoms, and another division would give other shares.", "zero_of_the_shifts": "The blank only adds HfO₂ to HfO₂, which should shift nothing, yet its vacuum step lies 0.21 ± 0.05 V from that of the stack with no layer, for an unknown cause. So the zero of these shifts is unsure by about that much, and those from the blank were mostly more negative than the measured ones.", "threshold_shift_of_all_cells_V": {"mean": 0.254, "standard_error": 0.081, "cells": 128, "mean_from_the_stack_with_no_layer": 0.468}, "r2SCAN": {"vacuum_step_hafnia_less_silica_eV": -3.221, "slab_gap_eV": 3.238, "highest_filled_state_shares": {"O": 0.96, "Si": 0.03, "Hf": 0.0, "Al": 0.01}, "lowest_empty_state_shares": {"O": 0.39, "Si": 0.0, "Hf": 0.61, "Al": 0.0}, "threshold_shift_V": 1.369, "largest_force_left_eV_per_angstrom": 0.105, "dopants": {"Al": {"effective_coordination_number": 4.04, "oxygen_bond_angstrom": 1.79, "share_of_its_oxygens_on_Si": 0.54, "share_of_its_oxygens_on_Hf": 0.46}}, "Si_O_Si_bridges": 43, "oxygens_on_one_Si": 10, "O_O_bonds": 0}, "structure_from_the_learned_potentials": {"cell_angstrom": [10.5, 10.5, 27.0], "elements": "O O O O Si O Si O O O O O Si O O Si Si Si O Si Si O O O Si O Si O O Si O O O Si O O O O O Si Si O O Si O O O O O Si Si O O O O O O Si Si O Si O O O Si Si O O Si O O Si O O Hf Hf O O O O O O O O O Hf Hf O Hf O Hf Hf Hf Hf O O Hf O Hf O O O O O O O O Hf Hf O Hf Hf Hf O O O Hf O O O O O O Hf O Hf O O O O O O Hf Hf O O O Hf O O O O Hf Hf O O Al O O O Al O Al Al", "tags": "1011000011011110101110010000111011011111000100010111010000001110010100101121121211222112121112222122121112122222112222212112111112122121111222121111111111", "positions_angstrom": [[3.202, 9.108, 9.297], [8.443, 6.073, 7.576], [6.292, 4.689, 11.932], [5.658, 10.266, 11.901], [9.724, 2.888, 8.058], [2.887, 0.908, 7.762], [4.263, 3.494, 6.73], [10.034, 6.24, 5.566], [0.728, 9.442, 9.838], [0.712, 7.7, 12.148], [4.219, 4.968, 6.063], [10.147, 6.616, 9.904], [3.561, 1.734, 9.017], [4.917, 7.488, 10.238], [3.563, 4.382, 11.926], [7.697, 0.242, 5.587], [9.503, 0.603, 13.292], [8.454, 5.959, 5.943], [7.241, 1.608, 10.871], [2.13, 4.547, 12.685], [5.002, 3.962, 12.587], [3.634, 6.554, 7.925], [2.22, 6.694, 5.76], [0.075, 9.893, 13.423], [1.938, 1.7, 6.676], [7.77, 4.581, 5.353], [6.352, 8.117, 5.847], [4.83, 7.526, 5.703], [7.822, 5.427, 9.926], [5.721, 1.266, 11.218], [8.741, 3.601, 11.503], [3.028, 2.708, 5.974], [8.927, 8.765, 8.666], [9.129, 5.681, 9.006], [8.655, 2.882, 6.87], [9.28, 1.993, 9.334], [2.323, 5.404, 14.096], [5.173, 2.348, 12.318], [2.453, 1.146, 10.112], [8.749, 2.123, 10.858], [7.491, 9.409, 8.23], [9.236, 10.458, 5.144], [0.541, 7.594, 7.661], [1.343, 8.986, 12.909], [6.641, 9.567, 5.115], [3.904, 3.24, 8.322], [10.012, 4.357, 8.692], [6.749, 9.59, 9.629], [6.643, 8.289, 7.43], [3.57, 7.474, 9.357], [7.837, 4.952, 11.483], [2.263, 8.628, 14.198], [7.672, 0.173, 7.221], [1.056, 5.195, 11.68], [0.144, 10.117, 7.428], [0.609, 8.67, 5.26], [5.844, 3.1, 6.559], [0.024, 8.908, 8.509], [0.727, 7.261, 6.061], [7.322, 1.73, 5.035], [0.91, 6.619, 10.945], [9.693, 1.224, 11.82], [2.29, 6.851, 10.142], [1.306, 0.767, 5.504], [0.179, 10.134, 5.798], [2.207, 10.024, 10.235], [0.671, 2.4, 7.476], [8.55, 6.038, 12.401], [3.73, 6.478, 6.327], [7.495, 7.1, 5.301], [4.931, 1.367, 9.794], [7.357, 3.101, 5.942], [4.845, 5.314, 18.375], [2.268, 1.834, 18.192], [7.382, 7.061, 21.537], [1.097, 3.628, 17.767], [2.096, 5.394, 17.249], [8.53, 1.811, 21.965], [7.76, 0.352, 16.808], [8.856, 3.562, 20.152], [8.086, 8.442, 14.675], [10.226, 8.802, 18.324], [3.28, 5.307, 21.962], [0.882, 3.558, 19.959], [0.843, 8.81, 21.917], [1.18, 10.353, 17.715], [9.124, 1.739, 16.429], [8.531, 8.809, 21.965], [6.112, 3.754, 17.858], [6.131, 3.563, 19.952], [3.639, 9.018, 15.548], [3.627, 1.77, 16.764], [5.746, 7.04, 17.764], [7.382, 3.561, 21.538], [3.286, 8.814, 21.961], [6.09, 8.812, 21.906], [4.722, 8.813, 20.432], [10.28, 3.705, 16.035], [9.974, 8.811, 20.443], [3.285, 1.811, 21.961], [7.793, 5.827, 14.92], [3.601, 3.561, 20.144], [7.952, 0.304, 13.613], [1.487, 3.152, 13.171], [2.13, 8.538, 17.351], [3.606, 7.062, 20.152], [2.202, 3.09, 15.883], [4.721, 1.813, 20.431], [7.385, 0.06, 21.538], [0.841, 1.812, 21.92], [9.973, 1.812, 20.444], [2.135, 3.56, 21.542], [6.135, 10.338, 17.852], [7.225, 8.478, 17.52], [8.854, 7.064, 20.146], [6.085, 5.312, 21.909], [2.135, 7.061, 21.542], [6.132, 7.06, 19.95], [0.884, 7.064, 19.958], [7.234, 5.577, 17.677], [3.605, 0.064, 20.145], [10.212, 5.179, 18.295], [2.414, 0.25, 16.102], [2.14, 0.061, 21.543], [4.41, 6.964, 16.136], [8.759, 5.216, 16.422], [4.853, 8.787, 18.344], [10.179, 1.934, 18.126], [5.251, 1.813, 18.299], [0.837, 5.315, 21.91], [5.197, 9.244, 14.439], [8.528, 5.314, 21.961], [4.719, 5.311, 20.434], [3.607, 5.11, 15.547], [6.089, 1.814, 21.905], [4.822, 0.153, 16.45], [7.774, 3.233, 16.786], [0.896, 7.011, 17.826], [9.881, 7.022, 16.444], [8.858, 0.061, 20.152], [0.884, 0.06, 19.962], [6.133, 0.06, 19.952], [8.863, 8.858, 16.416], [9.969, 5.314, 20.437], [6.831, 8.123, 12.45], [2.302, 9.748, 11.834], [6.605, 9.614, 13.456], [4.66, 3.547, 16.51], [9.968, 1.75, 14.48], [10.217, 10.408, 16.348], [0.825, 2.949, 14.708], [4.858, 4.425, 14.138], [7.797, 7.037, 13.583], [6.011, 8.68, 10.914]]}, "structure_after_r2SCAN": {"cell_angstrom": [10.5, 10.5, 27.0], "elements": "O O O O Si O Si O O O O O Si O O Si Si Si O Si Si O O O Si O Si O O Si O O O Si O O O O O Si Si O O Si O O O O O Si Si O O O O O O Si Si O Si O O O Si Si O O Si O O Si O O Hf Hf O O O O O O O O O Hf Hf O Hf O Hf Hf Hf Hf O O Hf O Hf O O O O O O O O Hf Hf O Hf Hf Hf O O O Hf O O O O O O Hf O Hf O O O O O O Hf Hf O O O Hf O O O O Hf Hf O O Al O O O Al O Al Al", "tags": "1011000011011110101110010000111011011111000100010111010000001110010100101121121211222112121112222122121112122222112222212112111112122121111222121111111111", "positions_angstrom": [[3.197, 9.079, 9.308], [8.443, 6.073, 7.576], [6.241, 4.455, 11.806], [5.606, 10.097, 11.873], [9.724, 2.888, 8.058], [2.887, 0.908, 7.762], [4.263, 3.494, 6.73], [10.034, 6.24, 5.566], [0.721, 9.425, 9.845], [0.684, 7.465, 12.065], [4.219, 4.968, 6.063], [10.051, 6.601, 9.868], [3.547, 1.726, 9.01], [4.86, 7.384, 10.217], [3.492, 4.118, 11.719], [7.697, 0.242, 5.587], [9.433, 0.302, 13.116], [8.454, 5.959, 5.943], [7.183, 1.474, 10.844], [2.017, 4.246, 12.405], [4.923, 3.762, 12.436], [3.634, 6.554, 7.925], [2.22, 6.694, 5.76], [-0.016, 9.596, 13.298], [1.938, 1.7, 6.676], [7.77, 4.581, 5.353], [6.352, 8.117, 5.847], [4.83, 7.526, 5.703], [7.795, 5.229, 9.885], [5.676, 1.094, 11.18], [8.729, 3.373, 11.512], [3.028, 2.708, 5.974], [8.924, 8.788, 8.695], [9.078, 5.631, 8.986], [8.655, 2.882, 6.87], [9.24, 1.938, 9.273], [2.11, 5.039, 13.869], [5.108, 2.142, 12.307], [2.45, 1.118, 10.125], [8.701, 1.933, 10.783], [7.491, 9.409, 8.23], [9.236, 10.458, 5.144], [0.541, 7.594, 7.661], [1.293, 8.758, 12.79], [6.641, 9.567, 5.115], [3.904, 3.24, 8.322], [10.012, 4.357, 8.692], [6.699, 9.568, 9.606], [6.643, 8.289, 7.43], [3.53, 7.435, 9.327], [7.807, 4.71, 11.419], [2.193, 8.293, 14.052], [7.672, 0.173, 7.221], [1.004, 4.97, 11.397], [0.144, 10.117, 7.428], [0.609, 8.67, 5.26], [5.844, 3.1, 6.559], [0.024, 8.908, 8.509], [0.727, 7.261, 6.061], [7.322, 1.73, 5.035], [0.864, 6.464, 10.813], [9.603, 0.895, 11.64], [2.236, 6.79, 10.055], [1.306, 0.767, 5.504], [0.179, 10.134, 5.798], [2.198, 9.996, 10.235], [0.671, 2.4, 7.476], [8.513, 5.769, 12.375], [3.73, 6.478, 6.327], [7.495, 7.1, 5.301], [4.905, 1.282, 9.761], [7.357, 3.101, 5.942], [4.6, 4.939, 18.046], [2.013, 1.481, 17.907], [7.106, 6.687, 21.209], [0.825, 3.265, 17.451], [1.844, 5.038, 16.991], [8.254, 1.437, 21.637], [7.589, 0.008, 16.634], [8.58, 3.188, 19.824], [7.896, 8.199, 14.465], [9.956, 8.441, 18.024], [3.004, 4.933, 21.634], [0.606, 3.184, 19.631], [0.567, 8.436, 21.59], [0.963, 9.999, 17.413], [8.884, 1.406, 16.059], [8.255, 8.435, 21.637], [5.88, 3.377, 17.533], [5.855, 3.189, 19.624], [3.567, 8.653, 15.366], [3.385, 1.424, 16.475], [5.554, 6.664, 17.463], [7.106, 3.187, 21.21], [3.01, 8.44, 21.633], [5.814, 8.438, 21.578], [4.446, 8.439, 20.104], [10.053, 3.446, 15.703], [9.698, 8.438, 20.115], [3.009, 1.438, 21.633], [7.423, 5.619, 14.766], [3.325, 3.187, 19.816], [7.896, 0.076, 13.581], [1.346, 2.846, 12.838], [1.879, 8.171, 17.13], [3.33, 6.688, 19.824], [1.961, 2.742, 15.612], [4.445, 1.439, 20.103], [7.109, -0.314, 21.21], [0.565, 1.439, 21.592], [9.697, 1.438, 20.116], [1.859, 3.186, 21.214], [5.905, 9.984, 17.537], [6.988, 8.127, 17.25], [8.578, 6.69, 19.819], [5.809, 4.938, 21.581], [1.859, 6.687, 21.214], [5.856, 6.686, 19.622], [0.608, 6.69, 19.63], [7.019, 5.183, 17.465], [3.329, -0.31, 19.817], [9.938, 4.82, 17.994], [2.242, -0.146, 15.881], [1.864, -0.313, 21.215], [4.185, 6.623, 15.904], [8.5, 4.888, 16.137], [4.594, 8.432, 17.988], [9.897, 1.63, 17.786], [4.973, 1.452, 18.007], [0.561, 4.942, 21.582], [5.16, 8.795, 14.296], [8.252, 4.94, 21.633], [4.443, 4.937, 20.106], [3.398, 4.792, 15.317], [5.813, 1.44, 21.577], [4.672, -0.107, 16.098], [7.526, 2.889, 16.428], [0.656, 6.64, 17.509], [9.643, 6.676, 16.148], [8.582, -0.313, 19.824], [0.608, -0.314, 19.634], [5.857, -0.314, 19.624], [8.665, 8.547, 16.215], [9.693, 4.94, 20.109], [6.799, 7.914, 12.248], [2.262, 9.64, 11.827], [6.576, 9.319, 13.373], [4.441, 3.176, 16.191], [9.9, 1.478, 14.226], [10.013, 10.085, 16.057], [0.656, 2.74, 14.382], [4.724, 4.299, 13.95], [7.608, 6.788, 13.406], [5.96, 8.577, 10.81]]}, "run_times": ["melt and quench of 2 cells with the learned potential PET-MAD, 64 runs (154 atoms): 1,910 to 7,190 s each on 4 vCPUs (AMD EPYC, Intel Xeon).", "r²SCAN relaxation, 128 runs (154 atoms): 103 to 840 s each on 16 vCPUs (AMD EPYC, Intel Xeon).", "HSE06 single point, 4 runs (154 atoms): 361 to 595 s each on 16 vCPUs (AMD EPYC)."]}